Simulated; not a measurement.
{"formula": "TlSmMo2O8", "space_group": "Pbcn", "property": "electric field gradients and quadrupole couplings", "method": {"name": "r²SCAN", "program": "our DFT code", "known_error": "In our tests on 74 crystals, 83 quadrupole couplings of various elements lay typically 10% from the measured ones, and within 25% four times in five, though small ones can be far off."}, "notes": ["The gradients are for atoms at rest. Vzz is the tensor's principal value of largest size. A coupling is the size of eQVzz/h, for the isotope's tabulated quadrupole moment Q (Stone, IAEA, INDC(NDS)-0833, 2021). A site's number counts its element's sites in the structure's order.", "Spin–orbit coupling is left out, which can move the gradients at and beside Tl. In our tests it moved some heavy elements' by next to nothing, and Bi's in Bi₂Se₃ by over half.", "We haven't compared a gradient at Tl with measurement, so the known error doesn't cover it.", "Any hyperfine field from the 4f moments of Sm is left out.", "The remaining notes are on the crystal's structure and ground state.", "Sm is calculated as trivalent, with its 4f electrons held in the core, so their moment and levels are left out. Its PAW file is pslibrary's, regenerated with an added f projector that was set by agreement with VASP.", "Sm's empty 4f level may really lie below the conduction band, and narrow the gap.", "The gap in r²SCAN is usually too narrow, unless a real 4f level lies inside it.", "The ground state's values with spin–orbit coupling are our DFT code's without it, plus the changes that VASP finds in r²SCAN, since our DFT code can't add it with our PAW files that hold 4f electrons in the core."], "caution": "Some of these results are doubtful; see the notes after them.", "values": {"sites": {"Tl": {"Vzz_1e21_V_per_m2": 5.47, "asymmetry": 0.75}, "Sm": {"Vzz_1e21_V_per_m2": null}, "Mo": {"Vzz_1e21_V_per_m2": -8.43, "asymmetry": 0.39, "isotope": "95Mo", "quadrupole_coupling_size_MHz": 4.49, "highest_NQR_line_MHz": 1.31}, "O1": {"Vzz_1e21_V_per_m2": 0.75, "asymmetry": 0.92, "Vzz_axis": "at 12° to its shortest bond (to Mo)", "isotope": "17O", "quadrupole_coupling_size_MHz": 0.462, "highest_NQR_line_MHz": 0.124}, "O2": {"Vzz_1e21_V_per_m2": 2.3, "asymmetry": 0.77, "Vzz_axis": "at 13° to its shortest bond (to Mo)", "isotope": "17O", "quadrupole_coupling_size_MHz": 1.42, "highest_NQR_line_MHz": 0.391}, "O3": {"Vzz_1e21_V_per_m2": 2.77, "asymmetry": 0.71, "Vzz_axis": "towards a neighbouring Mo", "isotope": "17O", "quadrupole_coupling_size_MHz": 1.72, "highest_NQR_line_MHz": 0.476}, "O4": {"Vzz_1e21_V_per_m2": 3.13, "asymmetry": 0.63, "Vzz_axis": "towards a neighbouring Mo", "isotope": "17O", "quadrupole_coupling_size_MHz": 1.94, "highest_NQR_line_MHz": 0.544}}}, "structure": {"cell": {"a": 5.136, "b": 18.808, "c": 8.124}, "sites": [["Tl", "4c", 0, 0.2298, 0.25], ["Sm", "4c", 0, 0.9935, 0.25], ["Mo", "8d", 0.0188, 0.3992, 0.5168], ["O", "8d", 0.1069, 0.3141, 0.9758], ["O", "8d", 0.2231, 0.4013, 0.3424], ["O", "8d", 0.2371, 0.4085, 0.6872], ["O", "8d", 0.2476, 0.4638, 0.0027]], "relaxed_in": "r²SCAN", "starting_structure": "a calculated one from the Materials Project"}, "ground_state": {"method": "r²SCAN", "program": "our DFT code", "energy_above_hull_meV_per_atom": 0, "magnetic_order_without_4f_moments": "none"}, "notes_on_the_results": {"notes": ["In 10²¹ V/m², Vzz comes out as −9.28 (asymmetry 0.73) at Sm. That isn't given as a value, since the 4f electrons are frozen as a round shell, which leaves out their own gradient.", "By Löwdin's projections, O2's p orbital along the axis of Vzz holds 1.53 electrons, and the two across it 1.64 each on average; O3's p orbital along the axis of Vzz holds 1.54 electrons, and the two across it 1.66 each on average; O4's p orbital along the axis of Vzz holds 1.56 electrons, and the two across it 1.68 each on average. These counts move charge from anions to cations, so they compare only between sites with like neighbours, and to about 0.03 electron. In our tests an imbalance of under 0.2 electron followed the gradient poorly.", "Where the asymmetry is near 1, Vzz's sign and axis say little."]}, "run_times": {"this_property": ["Our DFT code, r²SCAN single point with electric field gradients (48 atoms, 48 k-points): 23 s on 16 vCPUs (AMD EPYC).", "Our DFT code, r²SCAN single point (48 atoms, 48 k-points): 38 s on 16 vCPUs (AMD EPYC).", "Together these used 16 vCPU-minutes."]}}